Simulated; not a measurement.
{"formula": "Sr6AsP2Cl3", "space_group": "C2/m", "property": "effective masses", "method": {"name": "r²SCAN+rVV10 without spin–orbit coupling or phonons, as the bare bands' conductivity masses, averaged over each edge's carriers at 300 K", "program": "The DFT code and BoltzTraP2 26.3.1", "known_error": "We have no test on bands as narrow as its holes', whose masses depend strongly on the functional, and whose real carriers often hop as small polarons, while in our tests the electrons' masses of 12 semiconductors were 8% off HSE06's."}, "notes": ["A carrier's mass is the harmonic mean over directions.", "The distance to the next band is the least at one k-point, among the states within 0.1 eV of the edge.", "Coordinates of k are in the reciprocal axes of the conventional cell.", "The remaining notes are on the crystal's structure and ground state.", "The gap in r²SCAN+rVV10 is typically 20 to 30% too narrow, by our tests."], "structure": {"cell": {"a": 7.686, "b": 13.312, "c": 7.463, "beta": 110.07}, "sites": [["Sr", "4i", 0.2635, 0, 0.7767], ["Sr", "8j", 0.2431, 0.1689, 0.2225], ["As", "2a", 0, 0, 0], ["P", "4g", 0, 0.3334, 0], ["Cl", "2d", 0, 0.5, 0.5], ["Cl", "4h", 0, 0.1676, 0.5]], "relaxed_in": "r²SCAN+rVV10", "starting_structure": "a calculated one from the Alexandria database"}, "values": {"electron_mass_mₑ": 0.46, "electron_masses_by_direction_mₑ": {"at 7° from the normal to the ab plane": 0.45, "across that direction": 0.47}, "electron_density_of_states_mass_mₑ": 1.1, "effective_density_of_conduction_states_at_300_K_per_cm3": 2.9e+19, "conduction_bottom_at": "zone-boundary point k = (0.5, 0.5, −0.5)", "distance_to_the_next_conduction_band_eV": 0.47, "hole_mass_mₑ": 3.3, "hole_masses_by_direction_mₑ": {"along a": 2.9, "along b": 2.9, "normal to the ab plane": 4.9}, "hole_density_of_states_mass_mₑ": 4.9, "effective_density_of_valence_states_at_300_K_per_cm3": 2.8e+20, "valence_top_at": "Γ", "distance_to_the_next_valence_band_eV": 0.0}, "ground_state": {"method": "r²SCAN+rVV10", "program": "dft", "energy_above_hull_meV_per_atom": 16, "magnetic_order": "none"}, "notes_on_the_results": {"notes": ["Two bands meet at the valence top, to within 5 meV."]}, "run_times": {"this_property": ["r²SCAN+rVV10 single point with band energies, 6 runs (12 atoms, 3×3×3 k-mesh): from 7 s (bands at 55 k-points) to 27 s (bands at 262 k-points) on 16 vCPUs, summing to 1.9 min.", "BoltzTraP2, band interpolation and Boltzmann transport (12 atoms, 6 bands, 648 irreducible k-points): 27 s on 4 vCPUs (Intel Xeon).", "Together these used 31 vCPU-minutes."]}}